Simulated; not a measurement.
{"fragment": "Ti(CH3C(CH3)O)", "formula": "TiC3H6O", "face": "Ti₅Si₃(0001)", "about": "Part of a network of reactions for the thermal atomic layer deposition of Ti5Si3 on itself. The slab was cut from the crystal at rev-vdW-DF2's lattice (a = 7.444, c = 5.105 Å), and is 7.7 Å thick, with its lowest 53% of atoms held and Si and Ti outermost. In rev-vdW-DF2 it had the lowest surface energy of 13 endings of 3 low-index faces that aren't polar, each in its smallest cell, at chemical potentials midway between those of the film's equilibria with its two neighbouring solids. It's a magnet in rev-vdW-DF2, with up to 0.3 μB on an atom, and the learned potentials that proposed its structures take no spin. In rev-vdW-DF2's tests of this slab with Cl, CO and an adatom, a finer k-mesh than the energies' moved an energy of adsorption by up to 0.005 eV (0.2%), and more held layers by 0.08 eV (3.8%), where the percentages are of those energies' mean size. The moments lie in the slab's held underside, and the calculated crystal has none. They vary by a few μB a cell with the method and the k-mesh, at little cost in energy. r²SCAN+rVV10 would make the clean slab a stronger magnet, and 10 meV an atom lower than without spin, but that state isn't used.", "method": "Plane-wave PAW DFT. rev-vdW-DF2 made the structures and vibrations, from starts that learned potentials proposed, and r²SCAN+rVV10, optB88-vdW and RPBE are single points on those structures. optB88-vdW is close kin to rev-vdW-DF2, so their agreement shows little, and RPBE has no dispersion, so it binds large fragments too weakly. A star marks what is adsorbed. Each fragment is alone in its cell on a clean face, where a film that grows is crowded and rough. Energies are electronic, with no zero-point energy unless they say so. The slab is Ti54Si36, with its lowest 48 atoms held, in a cell of 1.44 nm² by 25 Å, with a dipole correction. Its k-mesh is 2×2 shifted for structures and 3×3 shifted for energies, which are extrapolated from a Gaussian smearing of 0.2 eV. Each energy had a search for lower electronic states. rev-vdW-DF2's also tested for a magnet, and the other methods have spin only where it found one. Free molecules and solids were relaxed in rev-vdW-DF2 too, in cells and meshes of their own, and each method has one cutoff for them and the slab. Atoms count as bonded within 1.22 times the sum of their covalent radii plus 0.1 Å, and hollows of different stacking aren't told apart. Wavenumbers are with the slab held still, so by the reduced mass the stretch of a bond to one of its atoms is too low, by up to about half where that atom is much the lighter.", "search": "The learned potential PET-MAD relaxed 112 starts, which were made by docking it at random sites. It then tried 96 changes to the lowest. Another learned potential relaxed 144 more starts. DFT relaxed 5 of the proposed structures.", "known_errors": ["Against 9 binding energies of H, O and small molecules on Ru, Rh and Ir, derived from measurements, the mean absolute error was 0.33 eV (29% of the mean size) in rev-vdW-DF2, 0.49 (43%) in r²SCAN+rVV10, 0.33 (29%) in optB88-vdW and 0.29 (25%) in RPBE. In rev-vdW-DF2, all of them were too strong. RPBE's error is mostly that of NH₃ and two alkanes, which it binds too weakly or not at all. In rev-vdW-DF2, 7 differences between them of over 0.2 eV (0.61 on average) were 25% off, and 100% had the right sign. So rev-vdW-DF2 missed our pass mark (0.2 eV and 25%, with differences under 50% off and 85% right in sign). Trends between faces are barely tested. No measured case had a halogen, a precursor or a large ligand, or was on Mo or a compound.", "In all 26 whole reactions that were checked against tabulated enthalpies (of metal halides, carbonyls and RuO₄), all four methods put the way from the gaseous precursor to the film too far uphill, by a mean 1.6 to 1.9 eV a molecule (47% to 57% of the mean size). Their spread doesn't show this error, and how it's shared among the steps is unknown.", "A random 75 early fragments were searched again, about three times as hard and from another seed. In rev-vdW-DF2 that found a state over 0.1 eV lower (3% of a mean formation energy) in 6 of them, by at most 0.8 eV. The larger ones among them had had about 50 to 65 starts on PET-MAD, where later ones have 112."], "first_starts_that_became_something_else_on_PET-MAD": {"Ti* + CH3C(CH3)O*": 3}, "formation_energy_eV": {"reaction": "Ti(solid) + 3 CH4(g) + H2O(g) → Ti(CH3C(CH3)O)* + 4 H2(g)", "rev-vdW-DF2": 0.08, "r²SCAN+rVV10": 0.27, "optB88-vdW": 0.06, "RPBE": 1.73, "range": "1.67 eV, 312% of their mean size (0.21 eV without RPBE)", "signs": "agree"}, "in_rev-vdW-DF2": {"bonded": "Ti to 3 Si and 3 Ti; C to 1 Ti; H to 1 Ti; C to 2 Ti; O to 1 Ti", "bonds_to_the_slab_Å": {"Ti1–Ti(s)": [2.56, 2.84, 3.29], "Ti1–Si(s)": [2.56, 2.6, 2.8], "C2–Ti(s)": [2.46], "H3–Ti(s)": [2.09], "C6–Ti(s)": [2.31, 2.55], "O11–Ti(s)": [2.02]}, "own_bonds_Å": {"C2–C6": 1.53, "C6–C7": 1.53, "Ti1–O11": 2.08, "C6–O11": 1.44}, "bader_charge_e": -0.05, "bader_charges_e": {"Ti1": 1.08, "C2": -0.09, "C6": 0.06, "C7": -0.0, "O11": -1.14}, "work_function_eV": {"clean": 4.54, "with_it": 3.91}, "d_band_centre_of_the_bonded_atoms_when_clean_eV": 1.02, "moment_of_the_cell_μB": {"clean": 2.07, "with_it": 4.2}, "largest_move_of_a_slab_atom_Å": 0.36, "wavenumbers_cm-1": "93 125 160 170 175 200 223 236 259 291 346 419 445 530 742 885 895 955 1033 1108 1113 1332 1345 1362 1400 1452 1511 2657 2814 2902 2930 3000 3033", "poses_and_their_eV_above_it_on_the_structures_mesh": [["Ti to 3 Si and 3 Ti; C to 1 Ti; H to 1 Ti; C to 2 Ti; O to 1 Ti", 0.0], ["Ti to 3 Si and 3 Ti; C to 2 Ti; C to 1 Ti; H to 1 Ti; O to 1 Ti", 0.0], ["Ti to 3 Si and 4 Ti; C to 1 Ti (×2); H to 1 Ti", 0.31], ["Ti to 3 Si and 4 Ti; O to 1 Ti", 0.38]], "structure_Å": "Ti1 0.00 0.00 1.25; C2 3.39 -1.54 2.29; H3 2.94 -2.35 1.65; H4 2.78 -1.62 3.21; H5 4.43 -1.80 2.54; C6 3.30 -0.11 1.75; C7 4.23 0.78 2.58; H8 3.97 1.84 2.47; H9 5.30 0.63 2.30; H10 4.19 0.53 3.65; O11 1.96 0.40 1.81; Ti(s) -0.42 0.07 -1.28; Ti(s) 2.34 0.86 -0.12; Ti(s) -0.95 -2.81 -0.17; Si(s) -2.47 -0.81 0.18; Si(s) -0.04 2.30 0.03; Si(s) 1.31 -1.54 -0.33; Ti(s) 3.87 -1.74 -0.12"}, "notes_on_the_results": {"doubts": ["It has no spin in r²SCAN+rVV10, which would make the slab a stronger magnet. Its energy includes rev-vdW-DF2's change with spin less the clean slab's, of -0.08 eV."]}, "run_times": ["a search for a fragment's poses with the learned potential PET-MAD (101 atoms): 889 s on 16 vCPUs (Intel Xeon).", "relaxations with a learned potential, and not DFT (101 atoms): 31 s on one shared H100.", "rev-vdW-DF2 relaxation of a slab, 6 runs (90 to 101 atoms): 360 to 992 s each on 16 vCPUs (AMD EPYC, Intel Xeon).", "rev-vdW-DF2 single point on a slab, with a search for lower electronic states, 4 runs (90 to 101 atoms): 38 to 9,352 s each on 16 vCPUs (AMD EPYC, Intel Xeon).", "r²SCAN+rVV10 single point on a slab, with a search for lower electronic states, 2 runs (90 to 101 atoms): 334 to 367 s each on 16 vCPUs (AMD EPYC, Intel Xeon).", "optB88-vdW single point on a slab, with a search for lower electronic states (90 atoms): 889 s on 16 vCPUs (AMD EPYC).", "RPBE single point on a slab, with a search for lower electronic states (90 atoms): 1,175 s on 16 vCPUs (AMD EPYC).", "rev-vdW-DF2 single point on a slab, with a search for lower electronic states (101 atoms): 319 s on 32 vCPUs (AMD EPYC).", "rev-vdW-DF2 force constants of an adsorbate by finite differences in the DFT code, 2 runs (101 atoms): 1,061 to 4,335 s each on 16 vCPUs (AMD EPYC, Intel Xeon).", "optB88-vdW single point on a slab, with a search for lower electronic states (101 atoms): 768 s on 32 vCPUs (AMD EPYC).", "RPBE single point on a slab, with a search for lower electronic states (101 atoms): 312 s on 32 vCPUs (AMD EPYC)."]}